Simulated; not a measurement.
{"formula": "Rb3NiO2", "space_group": "P4_12_12", "property": "electric field gradients and quadrupole couplings", "method": {"name": "r²SCAN", "program": "our DFT code", "known_error": "In our tests on 74 crystals, none a known magnet or with a U, 83 quadrupole couplings lay typically 10% from the measured ones, but small ones can be far off, and in four salts with nearly degenerate d orbitals Fe's Mössbauer splittings were mostly 1.6 to 3 times too large."}, "notes": ["The gradients are for atoms at rest. Vzz is the tensor's principal value of largest size. A coupling is the size of eQVzz/h, for the isotope's tabulated quadrupole moment Q (Stone, IAEA, INDC(NDS)-0833, 2021). A site's number counts its element's sites in the structure's order.", "The gradient at Ni is less sure than the known error says. In our repeats of gradients over 0.3 × 10²¹ V/m² that passed our other checks, our DFT code's and VASP's sizes differed by over a quarter at 17 of 48 sites of Ni and 12 of 44 of Ir, against 4% of all others.", "The gradients are those of the magnetic state, whose order, uneven filling of the orbitals or slight distortion can give a site a gradient or an asymmetry that the structure's symmetry forbids. Where it makes a site's atoms differ, the largest is given. An NQR line leaves out the hyperfine field of that order, which would split it.", "The remaining notes are on the crystal's structure and ground state.", "r²SCAN can choose the wrong magnetic order, or give one to a crystal that really has none."], "caution": "Some of these results are doubtful; see the notes after them.", "structure": {"cell": {"a": 6.282, "c": 14.517}, "sites": [["Rb", "4a", 0.0361, 0.0361, 0], ["Rb", "8b", 0.0164, 0.4834, 0.6249], ["Ni", "4a", 0.5027, 0.5027, 0], ["O", "8b", 0.1928, 0.2015, 0.2412]], "relaxed_in": "r²SCAN", "starting_structure": "a calculated one from the Materials Project"}, "values": {"sites": {"Rb1": {"Vzz_1e21_V_per_m2": -14.4, "asymmetry": 0.46, "Vzz_axis": "towards a neighbouring O", "isotope": "87Rb", "quadrupole_coupling_size_MHz": 46.4, "highest_NQR_line_MHz": 24.0}, "Rb2": {"Vzz_1e21_V_per_m2": -0.88, "asymmetry": 0.51, "Vzz_axis": "at 68° to its shortest bond (to O)", "isotope": "87Rb", "quadrupole_coupling_size_MHz": 2.84, "highest_NQR_line_MHz": 1.48}, "Ni": {"Vzz_1e21_V_per_m2": -16.4, "asymmetry": 0.98, "isotope": "61Ni", "quadrupole_coupling_size_MHz": 64.2, "highest_NQR_line_MHz": 36.8}, "O": {"Vzz_1e21_V_per_m2": -4.19, "asymmetry": 0.24, "isotope": "17O", "quadrupole_coupling_size_MHz": 2.59, "highest_NQR_line_MHz": 0.769}}}, "ground_state": {"method": "r²SCAN", "program": "our DFT code", "energy_above_hull_meV_per_atom": 0, "magnetic_order": "ferromagnetic", "kind_of_order_is_decided_in_this_method": false}, "notes_on_the_results": {"notes": ["Where the asymmetry is near 1, Vzz's sign and axis say little.", "The remaining notes are on the crystal's structure and ground state.", "The magnetic order is undecided, since the lowest states are too close to rank with confidence.", "The gap depends on the order: in r²SCAN and on the same k-points, another state, with opposed spins and no net moment, has a gap that is 0.12 eV wider.", "Without a U, the gap in r²SCAN of a compound with moments on an open d shell can be several times too narrow."]}, "run_times": {"this_property": ["Our DFT code, r²SCAN single point with electric field gradients (24 atoms, 108 k-points, spin-polarised): 64 s on 16 vCPUs (AMD EPYC)."]}}